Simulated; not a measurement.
{"material": "amorphous SiO₂/largely crystalline HfO₂ with an oxide layer of 50% Al and 50% Po", "family": "dipole layers between amorphous silica and largely crystalline hafnia", "design": {"dopant": "Al", "codopant": "Po", "share": 50}, "added_cations_1e14_per_cm2": {"Al": 3.63, "Po": 3.63}, "method": "Learned potentials made this structure. NEP89 quenched the two films, and PET-MAD relaxed them, and then, with every mass set to 25 u, melted the middle of the stack at 5000 K, held it at 3200 K for 4.5 ps, cooled it to 1400 K in 9 ps and then to 100 K, and relaxed it. r²SCAN at 500 eV (PAW, Γ point, dipole correction) then relaxed it for up to 12 steps, towards 0.12 eV/Å. Atoms tagged 0 stayed where the potentials put them, and those tagged 2 moved as one body. The undoped stacks' and crystalline oxides' values were calculated beforehand in the DFT code, with the same PAW files. A threshold shift is the vacuum step of a blank, which is the same stack with a layer of HfO₂, less this stack's.", "check_against_measurements": "This method missed its check: for six elements, differences between mean shifts were 0.32 V off, where 0.25 was allowed and predicting no change gives 0.44. That supports a large change's direction, and not its size. The other quantities are unchecked. Measured with Al alone, in other stacks: +40 mV for each 10¹⁴/cm² (Suarez-Segovia et al., IEEE Electron Device Letters), and +0.12 V for 0.56 nm of its oxide (Zheng et al., IEEE Transactions on Electron Devices, 2022). No measured shift was compared for Po.", "limits": "There is no silicon channel, gate metal or fixed charge, and the layer was put at the interface by hand. The potentials have no explicit long-range electrostatics. PET-MAD's energies favour large dipoles more than r²SCAN's do, so it probably exaggerates differences between layers. The slab's free faces can set its gap. The melt's height is fixed by an assumed volume for each oxide, which the added thickness mostly repeats.", "note": "This is one small glass. Its step scatters from glass to glass by 0.6 to 1.2 V, depending on the layer, so only the mean of many is a prediction. A state's shares are as the DFT code divides it among the atoms, and another division would give other shares.", "zero_of_the_shifts": "The blank only adds HfO₂ to HfO₂, which should shift nothing, yet its vacuum step lies 0.26 ± 0.05 V from that of the stack with no layer, for an unknown cause. So the zero of these shifts is unsure by about that much, and those from the blank were mostly more negative than the measured ones.", "threshold_shift_of_all_cells_V": {"mean": -0.625, "standard_error": 0.078, "cells": 123, "mean_from_the_stack_with_no_layer": -0.358}, "r2SCAN": {"vacuum_step_hafnia_less_silica_eV": -1.284, "slab_gap_eV": 4.185, "highest_filled_state_shares": {"Si": 0.0, "O": 0.95, "Hf": 0.05, "Al": 0.0, "Po": 0.0}, "lowest_empty_state_shares": {"Si": 0.0, "O": 0.48, "Hf": 0.23, "Al": 0.0, "Po": 0.28}, "threshold_shift_V": -0.808, "largest_force_left_eV_per_angstrom": 1.2, "dopants": {"Al": {"effective_coordination_number": 4.59, "oxygen_bond_angstrom": 1.818, "share_of_its_oxygens_on_Si": 0.18, "share_of_its_oxygens_on_Hf": 0.71}, "Po": {"effective_coordination_number": 3.6, "oxygen_bond_angstrom": 2.042, "share_of_its_oxygens_on_Si": 0.25, "share_of_its_oxygens_on_Hf": 0.56}}, "Si_O_Si_bridges": 41, "oxygens_on_one_Si": 14, "O_O_bonds": 0}, "structure_from_the_learned_potentials": {"cell_angstrom": [10.5, 10.5, 29.0], "elements": "Si O Si Si Si O O O O Si O O Si O O O O O Si O O Si O O Si Si O Si O Si O O O O Si O O Si O Si O O O Si Si O Si Si Si O Si O O O Si O O O O O O O O Si O O O O O Si O O O Hf Hf Hf Hf Hf Hf O Hf O Hf O O O O O Hf Hf O O O O Hf O O O Hf O O O O O Hf O O O O Hf Hf Hf Hf O O O O O O O O Hf O Hf O O O Hf O O O O Hf O O O O Hf O Hf O O Hf O O Al O Po Po O Po Al O O O O O O O O Po O O O Al Al", "tags": "1111011000111011111000110010011000100100011110010011110001100100001101111212212111112121222112222111121212112122121122111121122111221122222212221111111111111111111111", "positions_angstrom": [[9.357, 8.743, 11.588], [7.814, 9.012, 12.046], [6.52, 9.149, 11.063], [2.456, 7.66, 9.473], [8.864, 7.868, 6.364], [0.079, 2.272, 11.705], [1.676, 6.853, 10.622], [5.533, 2.681, 6.702], [7.373, 4.471, 6.062], [2.384, 2.802, 8.917], [2.283, 0.032, 12.2], [9.163, 3.827, 10.304], [5.252, 3.62, 11.122], [10.433, 10.126, 8.593], [6.681, 10.475, 10.123], [8.934, 1.241, 9.857], [9.237, 8.149, 10.089], [2.554, 1.432, 9.794], [7.982, 7.43, 9.374], [9.747, 3.645, 5.413], [7.304, 3.575, 8.506], [9.928, 2.061, 5.793], [8.663, 4.263, 14.448], [4.454, 0.283, 10.795], [4.35, 5.27, 8.822], [6.373, 3.944, 7.212], [2.724, 9.18, 9.953], [0.784, 9.171, 7.58], [3.167, 4.187, 8.702], [0.882, 6.505, 11.988], [0.385, 4.969, 11.826], [6.188, 0.344, 5.683], [8.029, 0.079, 7.528], [1.421, 7.861, 8.266], [0.15, 3.672, 10.9], [2.064, 2.247, 7.454], [4.922, 0.519, 8.036], [3.615, 1.099, 16.392], [10.311, 8.581, 6.444], [8.949, 4.845, 6.194], [3.718, 6.763, 8.901], [1.896, 6.592, 13.173], [10.018, 10.21, 11.678], [8.509, 4.503, 9.041], [5.39, 0.852, 9.626], [1.906, 10.106, 6.897], [2.13, 1.106, 6.321], [9.402, 1.199, 11.432], [5.07, 1.144, 6.536], [5.334, 5.141, 7.553], [7.588, 0.392, 16.342], [5.245, 8.773, 12.02], [5.471, 2.438, 9.991], [7.909, 5.866, 9.622], [7.746, 10.481, 5.923], [3.649, 1.097, 5.737], [9.071, 6.394, 5.689], [5.123, 4.987, 10.231], [6.402, 3.847, 12.23], [9.815, 1.931, 7.422], [0.899, 1.515, 5.322], [1.811, 2.254, 13.755], [9.45, 4.824, 7.752], [9.256, 0.728, 8.361], [8.181, 7.773, 7.849], [7.981, 8.925, 5.483], [3.806, 3.447, 11.905], [8.223, 1.546, 12.517], [8.751, 1.072, 5.206], [2.864, 0.108, 10.739], [6.577, 7.945, 9.973], [1.1, 3.501, 9.637], [1.843, 6.126, 20.131], [7.1, 8.985, 23.365], [5.305, 3.626, 17.483], [8.85, 6.401, 22.266], [5.347, 1.149, 22.264], [1.994, 2.11, 18.449], [5.348, 6.398, 22.268], [8.879, 3.741, 20.036], [8.656, 2.381, 18.544], [6.524, 4.328, 16.064], [0.077, 10.219, 19.6], [3.868, 3.011, 19.006], [1.846, 10.28, 23.735], [7.458, 0.686, 17.972], [0.103, 4.992, 21.787], [1.491, 3.912, 19.126], [0.099, 8.988, 23.366], [1.848, 6.399, 22.271], [0.095, 10.242, 21.782], [3.778, 8.298, 18.268], [3.339, 0.342, 15.017], [3.596, 10.237, 21.78], [0.099, 3.736, 23.368], [7.1, 2.262, 21.976], [1.846, 2.586, 23.792], [5.427, 5.812, 20.118], [10.425, 8.677, 15.697], [0.681, 9.955, 14.527], [8.663, 6.243, 20.249], [8.85, 7.837, 23.793], [6.309, 10.116, 15.74], [5.348, 10.278, 23.737], [5.519, 7.156, 18.415], [0.1, 7.518, 21.976], [6.84, 7.29, 13.935], [8.811, 7.092, 15.867], [8.846, 10.278, 23.741], [3.432, 4.806, 19.703], [8.85, 1.15, 22.266], [3.599, 8.985, 23.364], [3.797, 9.917, 19.667], [1.848, 7.839, 23.794], [5.487, 8.705, 19.906], [4.222, 5.388, 17.951], [7.1, 10.235, 21.78], [3.598, 7.512, 21.979], [0.021, 1.405, 18.338], [1.769, 8.962, 19.77], [0.517, 9.192, 17.582], [7.09, 9.995, 19.656], [0.098, 2.27, 21.973], [8.33, 5.132, 16.31], [7.223, 8.418, 18.114], [7.099, 7.512, 21.977], [8.845, 5.028, 23.738], [7.024, 8.214, 15.704], [8.769, 0.95, 20.145], [5.681, 7.114, 16.468], [5.348, 2.586, 23.79], [3.595, 4.985, 21.784], [10.382, 5.035, 19.592], [5.386, 0.702, 20.099], [7.096, 4.986, 21.782], [3.598, 2.263, 21.977], [5.346, 5.027, 23.74], [3.597, 3.734, 23.368], [8.85, 2.586, 23.794], [1.846, 1.151, 22.262], [1.927, 0.924, 20.129], [5.349, 7.837, 23.791], [7.099, 3.734, 23.366], [1.848, 5.029, 23.747], [1.498, 7.33, 15.852], [2.619, 6.6, 14.703], [2.495, 2.317, 16.535], [1.778, 7.583, 18.176], [7.379, 2.816, 13.944], [6.745, 3.408, 18.826], [3.542, 3.146, 13.981], [1.958, 0.435, 13.854], [8.694, 9.706, 16.057], [10.162, 6.626, 18.33], [9.023, 8.925, 19.686], [3.193, 4.927, 14.868], [5.009, 1.953, 16.449], [10.184, 7.591, 12.376], [4.039, 7.606, 14.375], [8.106, 1.835, 15.858], [5.185, 6.934, 12.918], [3.354, 0.417, 17.885], [9.442, 4.037, 17.568], [7.408, 5.908, 18.247], [8.582, 7.374, 18.817], [7.297, 4.892, 19.881]]}, "structure_after_r2SCAN": {"cell_angstrom": [10.5, 10.5, 29.0], "elements": "Si O Si Si Si O O O O Si O O Si O O O O O Si O O Si O O Si Si O Si O Si O O O O Si O O Si O Si O O O Si Si O Si Si Si O Si O O O Si O O O O O O O O Si O O O O O Si O O O Hf Hf Hf Hf Hf Hf O Hf O Hf O O O O O Hf Hf O O O O Hf O O O Hf O O O O O Hf O O O O Hf Hf Hf Hf O O O O O O O O Hf O Hf O O O Hf O O O O Hf O O O O Hf O Hf O O Hf O O Al O Po Po O Po Al O O O O O O O O Po O O O Al Al", "tags": "1111011000111011111000110010011000100100011110010011110001100100001101111212212111112121222112222111121212112122121122111121122111221122222212221111111111111111111111", "positions_angstrom": [[9.459, 8.798, 11.527], [7.95, 9.137, 11.993], [6.604, 9.213, 11.079], [2.499, 7.703, 9.458], [8.864, 7.868, 6.364], [0.163, 2.33, 11.713], [1.861, 7.076, 10.813], [5.533, 2.681, 6.702], [7.373, 4.471, 6.062], [2.384, 2.802, 8.917], [2.378, -0.356, 12.025], [9.205, 3.911, 10.348], [5.221, 3.545, 11.118], [10.433, 10.126, 8.593], [6.737, 10.489, 10.069], [9.002, 1.294, 9.836], [9.334, 8.102, 10.069], [2.583, 1.434, 9.803], [8.052, 7.423, 9.372], [9.747, 3.645, 5.413], [7.304, 3.575, 8.506], [9.928, 2.061, 5.793], [9.315, 3.549, 14.404], [4.525, 0.313, 10.816], [4.35, 5.27, 8.822], [6.373, 3.944, 7.212], [2.92, 9.236, 9.675], [0.784, 9.171, 7.58], [3.167, 4.187, 8.702], [0.931, 6.599, 12.058], [0.588, 5.044, 11.753], [6.188, 0.344, 5.683], [8.029, 0.079, 7.528], [1.421, 7.861, 8.266], [0.209, 3.723, 10.898], [2.064, 2.247, 7.454], [4.922, 0.519, 8.036], [4.404, 0.35, 16.074], [10.311, 8.581, 6.444], [8.949, 4.845, 6.194], [3.718, 6.763, 8.901], [1.606, 6.733, 13.517], [10.219, 10.214, 11.546], [8.519, 4.493, 9.045], [5.437, 0.849, 9.6], [1.906, 10.106, 6.897], [2.13, 1.106, 6.321], [9.555, 1.193, 11.373], [5.07, 1.144, 6.536], [5.334, 5.141, 7.553], [8.226, -0.472, 15.991], [5.449, 8.662, 12.074], [5.514, 2.436, 9.94], [7.899, 5.862, 9.618], [7.746, 10.481, 5.923], [3.649, 1.097, 5.737], [9.071, 6.394, 5.689], [5.087, 4.947, 10.242], [6.232, 3.826, 12.33], [9.815, 1.931, 7.422], [0.899, 1.515, 5.322], [2.171, 1.703, 13.739], [9.45, 4.824, 7.752], [9.256, 0.728, 8.361], [8.181, 7.773, 7.849], [7.981, 8.925, 5.483], [3.744, 3.265, 11.823], [8.314, 1.41, 12.372], [8.751, 1.072, 5.206], [2.953, 0.047, 10.627], [6.676, 7.96, 10.014], [1.083, 3.492, 9.592], [2.568, 5.219, 19.878], [7.872, 8.034, 23.106], [6.059, 2.686, 17.376], [9.622, 5.45, 22.007], [6.119, 0.198, 22.004], [2.751, 1.226, 18.204], [6.119, 5.447, 22.008], [9.682, 2.826, 19.858], [9.432, 1.482, 18.39], [7.371, 3.447, 16.055], [0.832, 9.298, 19.317], [4.641, 2.125, 18.84], [2.618, 9.329, 23.475], [8.244, -0.137, 17.624], [0.874, 4.041, 21.528], [2.27, 3.007, 18.896], [0.871, 8.037, 23.106], [2.619, 5.448, 22.011], [0.867, 9.29, 21.522], [4.479, 7.356, 17.959], [4.007, -0.232, 14.644], [4.368, 9.286, 21.52], [0.871, 2.784, 23.108], [7.871, 1.311, 21.716], [2.618, 1.635, 23.532], [6.184, 4.926, 19.857], [11.141, 7.86, 15.322], [1.306, 9.455, 14.546], [9.454, 5.331, 19.986], [9.622, 6.886, 23.534], [6.93, 9.182, 15.56], [6.119, 9.327, 23.477], [6.26, 6.265, 18.105], [0.871, 6.567, 21.716], [7.435, 6.815, 13.435], [9.542, 6.28, 15.524], [9.618, 9.327, 23.481], [4.168, 3.935, 19.47], [9.621, 0.199, 22.006], [4.371, 8.034, 23.105], [4.542, 9.021, 19.368], [2.62, 6.888, 23.535], [6.215, 7.807, 19.601], [4.997, 4.463, 17.694], [7.872, 9.284, 21.521], [4.369, 6.56, 21.719], [0.807, 0.518, 18.104], [2.543, 8.099, 19.51], [1.074, 8.266, 17.398], [7.837, 9.084, 19.368], [0.87, 1.318, 21.714], [9.197, 4.399, 16.274], [7.99, 7.526, 17.894], [7.871, 6.561, 21.717], [9.617, 4.077, 23.478], [7.755, 7.367, 15.307], [9.523, 0.016, 19.88], [6.502, 6.206, 16.135], [6.12, 1.635, 23.531], [4.366, 4.034, 21.525], [11.137, 4.115, 19.31], [6.148, -0.213, 19.79], [7.868, 4.035, 21.523], [4.369, 1.312, 21.717], [6.118, 4.076, 23.48], [4.369, 2.783, 23.108], [9.622, 1.635, 23.534], [2.617, 0.2, 22.003], [2.733, 0.028, 19.848], [6.12, 6.886, 23.531], [7.87, 2.782, 23.106], [2.62, 4.078, 23.487], [2.464, 6.898, 15.827], [3.025, 6.063, 14.385], [3.38, 1.642, 16.338], [2.467, 6.734, 17.887], [7.755, 2.375, 14.082], [7.524, 2.495, 18.694], [3.783, 2.759, 13.833], [2.451, -0.065, 13.732], [9.357, 8.872, 15.664], [10.784, 5.622, 17.911], [9.779, 8.006, 19.491], [2.93, 4.355, 14.582], [5.843, 1.127, 16.149], [10.185, 7.631, 12.382], [4.553, 6.596, 13.824], [8.619, 0.914, 15.266], [5.81, 6.602, 12.344], [4.109, -0.434, 17.525], [10.251, 3.093, 17.394], [8.133, 5.027, 18.046], [9.339, 6.502, 18.59], [8.045, 3.998, 19.668]]}, "run_times": ["melt and quench of 2 cells with the learned potential PET-MAD, 64 runs (166 atoms): 2,505 to 5,119 s each on 4 vCPUs (AMD EPYC, Intel Xeon).", "r²SCAN relaxation, 127 runs (166 atoms): 404 to 3,787 s each on 16 vCPUs (AMD EPYC, Intel Xeon).", "HSE06 single point, 4 runs (166 atoms): 652 to 1,815 s each on 16 vCPUs (AMD EPYC, Intel Xeon)."]}